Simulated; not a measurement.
{"formula": "SrGdAgSe2S", "space_group": "Cmcm", "property": "electric field gradients and quadrupole couplings", "method": {"name": "r²SCAN+rVV10", "program": "dft", "known_error": "In our tests on 74 crystals, none a known magnet or with a U, 83 quadrupole couplings lay typically 10% from the measured ones, but small ones can be far off, and in four salts with nearly degenerate d orbitals Fe's Mössbauer splittings were mostly 1.6 to 3 times too large."}, "notes": ["The gradients are for atoms at rest. Vzz is the tensor's principal value of largest size. A coupling is the size of eQVzz/h, for the isotope's tabulated quadrupole moment Q (Stone, IAEA, INDC(NDS)-0833, 2021).", "Spin–orbit coupling is left out, which can move the gradients at and beside Gd. In our tests it moved some heavy elements' by next to nothing, and Bi's in Bi₂Se₃ by over half.", "The gradient at Gd is less sure than the known error says: in our tests on three metals, Gd's was 0.4 to 1.6 times the measured one.", "The gradients are those of the magnetic state, whose order, uneven filling of the orbitals or slight distortion can give a site a gradient or an asymmetry that the structure's symmetry forbids. Where it makes a site's atoms differ, the largest is given. An NQR line leaves out the hyperfine field of that order, which would split it.", "The remaining notes are on the crystal's structure and ground state.", "The gap in r²SCAN+rVV10 is typically 20 to 30% too narrow, by our tests.", "r²SCAN+rVV10 can choose the wrong magnetic order, or give one to a crystal that really has none."], "structure": {"cell": {"a": 4.16, "b": 13.578, "c": 10.404}, "sites": [["Ag", "4c", 0, 0.4757, 0.25], ["Sr", "4c", 0, 0.7429, 0.25], ["Gd", "4a", 0, 0, 0], ["Se", "8f", 0, 0.3554, 0.0556], ["S", "4c", 0, 0.0836, 0.25]], "relaxed_in": "r²SCAN+rVV10", "starting_structure": "a calculated one from the Open Quantum Materials Database"}, "values": {"sites": {"Ag": {"Vzz_1e21_V_per_m2": 1.67, "asymmetry": 0.36}, "Sr": {"Vzz_1e21_V_per_m2": -1.89, "asymmetry": 0.32, "isotope": "87Sr", "quadrupole_coupling_size_MHz": 13.9, "highest_NQR_line_MHz": 2.3}, "Gd": {"Vzz_1e21_V_per_m2": 4.46, "asymmetry": 0.31, "isotope": "155Gd", "quadrupole_coupling_size_MHz": 137, "highest_NQR_line_MHz": 69.6}, "Se": {"Vzz_1e21_V_per_m2": 10.7, "asymmetry": 0.03}, "S": {"Vzz_1e21_V_per_m2": -4.22, "asymmetry": 0.72, "Vzz_axis": "along c", "isotope": "33S", "quadrupole_coupling_size_MHz": 7.09, "highest_NQR_line_MHz": 3.84}}}, "ground_state": {"method": "r²SCAN+rVV10", "program": "dft", "energy_above_hull_meV_per_atom": 7, "magnetic_order": "antiferromagnetic"}, "notes_on_the_results": {"notes": ["By Löwdin's projections, S's p orbital along the axis of Vzz holds 1.63 electrons, and the two across it 1.60 each on average. These counts move charge from anions to cations, so they compare only between sites with like neighbours, and to about 0.03 electron. In our tests an imbalance of under 0.2 electron followed the gradient poorly."]}, "run_times": {"this_property": ["r²SCAN+rVV10 single point with electric field gradients (24 atoms, 72 k-points, spin-polarised): 2.0 min on 16 vCPUs (Intel Xeon).", "r²SCAN+rVV10 single point (24 atoms, 72 k-points, spin-polarised): 2.4 min on 16 vCPUs (Intel Xeon).", "Together these used 70 vCPU-minutes."]}}